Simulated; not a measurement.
{"formula": "Hf4ZrMnSb2", "space_group": "I4/mcm", "property": "relaxed structure and formation energy", "method": {"name": "r²SCAN", "program": "dft", "known_error": "On magnetic metals in our tests, it missed measured formation enthalpies by 0.08 eV per atom and volumes by 2% on average. Its competing phases and elements may have used any of our builds. Put on one zero, their energies agreed within 0.13 meV per atom in nine of ten, but about one magnetic run in fifty ended in another state."}, "notes": ["A learned potential took the relaxation's first steps, and DFT finished it. No distortion of lower symmetry was looked for, except any that an order of spins or orbitals brings, so the crystal may be unstable against one.", "The values with spin–orbit coupling rest on a further run, with no atom moved and the spins started along c. All the others leave it out.", "The hull is built from a list of measured and predicted phases of these elements, in the same method. Most of those were relaxed by a learned potential and then loosely by DFT, which in a few left the potential's cell as it was.", "In our tests the cohesive energies of 22 transition metals missed by 0.4 eV per atom on average, and a compound carries its elements' errors in proportion.", "The states at the Fermi level are averaged over about 0.1 eV.", "Our list of phases has no other structure of this formula, so none was compared.", "r²SCAN can give a metal moments that are too large, or that the real one lacks, and can choose the wrong order."], "structure": {"cell": {"a": 10.998, "c": 5.511}, "sites": [["Hf", "16k", 0.0724, 0.2042, 0], ["Zr", "4b", 0, 0.5, 0.25], ["Mn", "4a", 0, 0, 0.25], ["Sb", "8h", 0.1645, 0.6645, 0]], "relaxed_in": "r²SCAN", "before_relaxation": {"source": "a calculated one, made by putting other elements into a structure from the Materials Project or the Crystallography Open Database and relaxing it with the learned potential PET-OMat", "space_group": "I4/mcm", "cell": {"a": 10.935, "c": 5.63}, "sites": [["Hf", "16k", 0.0691, 0.1991, 0], ["Zr", "4b", 0, 0.5, 0.25], ["Mn", "4a", 0, 0, 0.25], ["Sb", "8h", 0.1647, 0.6647, 0]]}}, "values": {"formation_energy_eV_per_atom": -0.492, "energy_above_hull_meV_per_atom": 11, "cohesive_energy_eV_per_atom": 5.42, "band_gap_eV": 0.0, "states_at_fermi_level_per_eV_per_atom": 0.7, "unenhanced_sommerfeld_coefficient_mJ_per_K2_per_mol_of_atoms": 1.66, "density_g_per_cm3": 11.0, "volume_Å3_per_atom": 20.83, "magnetic_order": "ferromagnetic", "kind_of_order_is_decided_in_this_method": true, "net_moment_μB_per_formula_unit": 1.76, "formation_energy_with_spin_orbit_eV_per_atom": -0.494, "band_gap_with_spin_orbit_eV": 0.0, "states_at_fermi_level_with_spin_orbit_per_eV_per_atom": 0.71, "dimensions_of_bonding": 3, "is_polar": false, "nearest_neighbours_Å": {"Hf–Mn": 2.75, "Zr–Zr": 2.76, "Zr–Sb": 2.91}, "neighbours": {"Hf": "2 Mn at 2.75 Å, 4 Sb (1 at 2.93, 1 at 2.98 and 2 at 3.27 Å), 7 Hf at 3.18 to 3.47 Å and 2 Zr at 3.62 Å", "Zr": "2 Zr at 2.76 Å, 4 Sb at 2.91 Å and 8 Hf at 3.62 Å", "Mn": "8 Hf at 2.75 Å and 2 Mn at 2.76 Å", "Sb": "2 Zr at 2.91 Å and 8 Hf (2 at 2.93, 2 at 2.98 and 4 at 3.27 Å)"}, "shortest_distances_of_other_pairs_Å": {"Sb–Sb": 3.83}, "lowest_mixture_of_other_formulas": [{"formula": "Hf6MnSb2", "space_group": "P-62m", "share_of_atoms": 0.682, "formation_energy_eV_per_atom": -0.432, "structure_is_by_analogy": true}, {"formula": "Zr10Sb7", "space_group": "P-31m", "share_of_atoms": 0.212, "formation_energy_eV_per_atom": -0.831, "structure_is_from": "our own calculations"}, {"formula": "HfMn2", "space_group": "P6_3/mmc", "share_of_atoms": 0.071, "formation_energy_eV_per_atom": -0.192, "structure_is_from": "the Materials Project"}, {"formula": "Hf10MnSb5", "space_group": "I422", "share_of_atoms": 0.035, "formation_energy_eV_per_atom": -0.518, "structure_is_from": "the Materials Project"}], "energy_above_that_mixture_meV_per_atom": 11}, "notes_on_the_results": {"notes": ["The formation energy is relative to hcp Hf, ω-Zr (lower in r²SCAN than its usual form), antiferromagnetic δ-Mn (lower in r²SCAN than its usual form) and rhombohedral Sb."]}, "run_times": {"relaxation_and_ground_state": ["The learned potential PET-OMat, first guess at the structure, which DFT may not use (16 atoms): 11 s on 4 vCPUs (AMD EPYC).", "r²SCAN single point, 18 runs: from 28 s (16 atoms, 160 k-points, light settings) to 6.2 min (64 atoms, 40 k-points, spin-polarised, light settings) on 4 vCPUs, summing to 36 min.", "r²SCAN single point, 3 runs (spin-polarised): from 2.2 min (32 atoms, 108 k-points, light settings) to 3.7 min (64 atoms, 80 k-points) on 16 vCPUs (AMD EPYC), summing to 8.5 min.", "r²SCAN relaxation, 3 runs: from 51 s (16 atoms, 160 k-points, 6 steps) to 3.3 min (16 atoms, 160 k-points, spin-polarised, 6 steps) on 4 vCPUs, summing to 7.1 min.", "r²SCAN relaxation, 2 runs (spin-polarised): 2.0 min (32 atoms, 60 k-points, 6 steps) and 7.3 min (64 atoms, 80 k-points, 4 steps) on 16 vCPUs (AMD EPYC).", "r²SCAN single point with band energies (16 atoms, 320 k-points, bands at 82 k-points, spin-polarised): 4.5 min on 4 vCPUs (Intel Xeon Platinum 8259CL).", "r²SCAN single point with density of states (16 atoms, 81 k-points, 648-point k-mesh for the density of states, spin-polarised): 2.1 min on 4 vCPUs (AMD EPYC).", "r²SCAN+SOC single point with density of states (16 atoms, 81 k-points, 648-point k-mesh for the density of states): 27 min on 4 vCPUs (Intel Xeon 6975P-C).", "Together these used 9.9 vCPU-hours."]}}